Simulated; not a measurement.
{"material": "amorphous SiO₂/largely crystalline HfO₂ with an oxide layer of Ac", "family": "dipole layers between amorphous silica and largely crystalline hafnia", "design": {"dopant": "Ac", "codopant": null, "share": 50}, "added_cations_1e14_per_cm2": {"Ac": 7.26}, "method": "Learned potentials made this structure. NEP89 quenched the two films, and PET-MAD relaxed them, and then, with every mass set to 25 u, melted the middle of the stack at 5000 K, held it at 3200 K for 4.5 ps, cooled it to 1400 K in 9 ps and then to 100 K, and relaxed it. r²SCAN at 500 eV (PAW, Γ point, dipole correction) then relaxed it for up to 12 steps, towards 0.12 eV/Å. Atoms tagged 0 stayed where the potentials put them, and those tagged 2 moved as one body. The undoped stacks' and crystalline oxides' values were calculated beforehand in the DFT code, with the same PAW files. A threshold shift is the vacuum step of a blank, which is the same stack with a layer of HfO₂, less this stack's.", "check_against_measurements": "This method missed its check: for six elements, differences between mean shifts were 0.32 V off, where 0.25 was allowed and predicting no change gives 0.44. That supports a large change's direction, and not its size. The other quantities are unchecked. No measured shift was compared for Ac.", "limits": "There is no silicon channel, gate metal or fixed charge, and the layer was put at the interface by hand. The potentials have no explicit long-range electrostatics. PET-MAD's energies favour large dipoles more than r²SCAN's do, so it probably exaggerates differences between layers. The slab's free faces can set its gap. The melt's height is fixed by an assumed volume for each oxide, which the added thickness mostly repeats.", "note": "This is one small glass. Its step scatters from glass to glass by 0.6 to 1.2 V, depending on the layer, so only the mean of many is a prediction. A state's shares are as the DFT code divides it among the atoms, and another division would give other shares.", "zero_of_the_shifts": "The blank only adds HfO₂ to HfO₂, which should shift nothing, yet its vacuum step lies 0.26 ± 0.05 V from that of the stack with no layer, for an unknown cause. So the zero of these shifts is unsure by about that much, and those from the blank were mostly more negative than the measured ones.", "threshold_shift_of_all_cells_V": {"mean": -0.705, "standard_error": 0.076, "cells": 128, "mean_from_the_stack_with_no_layer": -0.44}, "r2SCAN": {"vacuum_step_hafnia_less_silica_eV": -0.913, "slab_gap_eV": 3.67, "highest_filled_state_shares": {"O": 0.95, "Si": 0.0, "Hf": 0.05, "Ac": 0.0}, "lowest_empty_state_shares": {"O": 0.63, "Si": 0.02, "Hf": 0.17, "Ac": 0.18}, "threshold_shift_V": -0.177, "largest_force_left_eV_per_angstrom": 0.269, "dopants": {"Ac": {"effective_coordination_number": 5.79, "oxygen_bond_angstrom": 2.549, "share_of_its_oxygens_on_Si": 0.39, "share_of_its_oxygens_on_Hf": 0.58}}, "Si_O_Si_bridges": 44, "oxygens_on_one_Si": 8, "O_O_bonds": 0}, "structure_from_the_learned_potentials": {"cell_angstrom": [10.5, 10.5, 30.0], "elements": "O O O Si O O Si Si O O O O O O Si O O Si Si O O O Si O O Si Si Si Si O O O Si Si O O O O O O O O O Si O Si O O O O O O Si Si Si O Si O Si O Si O O Si O Si Si O O O O O O O Hf Hf O O O Hf O O O Hf O Hf Hf O O O O Hf O Hf O O Hf O Hf O Hf O O Hf O Hf O O O O O O Hf O O O O Hf Hf Hf O O O O O Hf O Hf O O O Hf Hf Hf O O Hf O Hf O O O O O Ac Ac O O O Ac O O O Ac O O Ac O Ac O O O Ac Ac", "tags": "01010100010011000111100111110000001010000111001100110011100000001111001121211112211112222111111121111222212212222111221122211112121121122122112111111111111111111111", "positions_angstrom": [[1.491, 1.993, 8.796], [2.268, 4.204, 10.262], [9.067, 2.102, 5.291], [5.45, 8.023, 11.682], [9.126, 8.83, 7.448], [4.725, 5.597, 14.305], [10.117, 4.784, 8.172], [3.852, 3.66, 6.459], [1.049, 8.034, 7.515], [4.276, 7.876, 12.854], [8.272, 7.332, 5.448], [5.706, 0.946, 8.017], [7.258, 2.149, 9.771], [0.291, 10.15, 8.943], [5.2, 6.271, 7.074], [8.322, 10.027, 5.253], [3.523, 3.583, 8.02], [0.64, 0.989, 9.756], [2.153, 4.4, 11.859], [2.827, 5.738, 12.466], [0.383, 7.706, 12.49], [2.605, 4.09, 5.547], [10.39, 8.672, 8.451], [1.358, 0.636, 11.117], [10.082, 7.774, 9.804], [8.404, 2.096, 10.899], [7.604, 9.899, 11.341], [9.75, 4.69, 11.294], [1.323, 4.971, 5.922], [8.034, 4.657, 5.644], [4.728, 7.453, 6.068], [4.507, 6.543, 8.521], [7.152, 0.854, 8.769], [3.943, 8.838, 6.364], [2.43, 7.732, 10.045], [4.949, 4.838, 6.37], [10.076, 4.656, 9.753], [9.481, 3.463, 7.468], [6.614, 1.457, 5.572], [8.233, 0.871, 7.55], [0.058, 4.29, 5.182], [7.373, 10.07, 9.754], [2.798, 3.116, 12.597], [3.75, 7.845, 9.171], [1.112, 4.947, 7.55], [1.286, 8.006, 5.902], [9.764, 1.758, 10.163], [3.755, 2.13, 10.29], [4.82, 10.1, 5.937], [6.773, 6.34, 7.335], [8.604, 3.542, 11.666], [8.704, 8.821, 11.709], [9.26, 3.594, 5.851], [5.319, 1.043, 6.427], [2.758, 2.96, 9.287], [6.283, 9.401, 12.16], [3.951, 2.116, 11.918], [9.29, 6.03, 7.533], [9.034, 8.709, 5.824], [0.013, 8.662, 5.174], [8.076, 6.075, 6.451], [2.578, 8.879, 5.514], [1.52, 6.485, 5.425], [8.101, 0.973, 5.927], [4.778, 8.532, 10.304], [3.616, 6.561, 13.646], [9.731, 7.613, 11.384], [2.588, 7.112, 14.737], [3.565, 8.89, 7.943], [4.25, 2.17, 6.031], [5.37, 2.709, 12.46], [7.966, 0.895, 11.961], [6.967, 5.42, 24.119], [3.828, 4.747, 18.678], [4.254, 5.657, 24.219], [0.935, 8.562, 19.625], [5.538, 3.478, 20.344], [7.567, 0.796, 18.631], [0.547, 4.491, 12.231], [4.371, 1.754, 24.259], [8.278, 0.305, 24.261], [7.237, 1.01, 16.033], [2.505, 9.814, 18.961], [0.902, 1.138, 19.725], [7.942, 3.844, 18.53], [7.036, 7.347, 23.433], [1.472, 3.613, 22.65], [5.333, 7.37, 24.652], [0.052, 3.537, 24.239], [10.387, 10.108, 18.656], [5.329, 8.563, 15.597], [3.627, 2.956, 19.836], [1.945, 7.28, 18.241], [5.751, 0.752, 17.554], [8.356, 1.377, 21.822], [1.859, 2.604, 18.533], [9.629, 9.127, 24.054], [7.876, 8.42, 17.32], [4.173, 10.279, 20.194], [9.684, 2.119, 16.664], [0.162, 3.671, 17.558], [8.095, 8.105, 24.826], [8.382, 6.23, 22.288], [9.245, 5.157, 23.813], [5.762, 2.003, 22.826], [7.967, 2.204, 20.035], [2.785, 2.163, 23.177], [4.965, 5.444, 22.404], [2.769, 1.323, 20.784], [2.4, 5.069, 23.656], [3.049, 0.046, 24.418], [8.554, 9.06, 22.344], [6.456, 3.925, 22.671], [7.214, 6.3, 19.685], [3.439, 9.587, 22.005], [2.374, 4.184, 20.89], [10.328, 6.817, 24.299], [4.244, 8.984, 23.889], [2.058, 5.651, 19.4], [7.809, 3.065, 16.498], [4.702, 3.704, 24.734], [5.562, 0.064, 24.379], [8.09, 3.344, 23.717], [7.89, 3.996, 21.135], [9.7, 7.512, 19.93], [9.041, 5.628, 20.46], [1.835, 7.028, 20.863], [9.456, 1.849, 23.596], [0.162, 5.023, 19.156], [0.277, 0.399, 24.206], [1.592, 4.598, 16.539], [6.188, 4.779, 18.881], [6.898, 0.164, 22.753], [6.706, 7.331, 16.172], [9.845, 2.341, 19.455], [2.948, 7.397, 24.115], [1.758, 0.267, 22.685], [5.224, 9.454, 18.515], [1.364, 6.874, 22.907], [5.869, 8.818, 22.486], [0.446, 1.919, 22.0], [0.07, 5.174, 22.117], [0.906, 8.843, 23.022], [6.094, 0.228, 20.798], [5.802, 0.821, 14.07], [6.81, 4.978, 13.142], [0.516, 8.625, 15.862], [6.733, 3.372, 14.87], [5.862, 2.979, 17.431], [7.6, 8.872, 19.806], [4.417, 1.383, 18.893], [0.805, 10.047, 20.973], [4.398, 0.769, 16.017], [9.372, 10.198, 16.558], [5.822, 5.747, 17.092], [9.047, 6.106, 11.663], [0.086, 6.535, 15.075], [7.862, 6.72, 14.697], [2.248, 9.19, 11.871], [6.265, 6.7, 11.63], [3.826, 0.633, 12.564], [9.268, 4.629, 16.323], [3.133, 8.908, 16.651], [4.012, 4.096, 16.197]]}, "structure_after_r2SCAN": {"cell_angstrom": [10.5, 10.5, 30.0], "elements": "O O O Si O O Si Si O O O O O O Si O O Si Si O O O Si O O Si Si Si Si O O O Si Si O O O O O O O O O Si O Si O O O O O O Si Si Si O Si O Si O Si O O Si O Si Si O O O O O O O Hf Hf O O O Hf O O O Hf O Hf Hf O O O O Hf O Hf O O Hf O Hf O Hf O O Hf O Hf O O O O O O Hf O O O O Hf Hf Hf O O O O O Hf O Hf O O O Hf Hf Hf O O Hf O Hf O O O O O Ac Ac O O O Ac O O O Ac O O Ac O Ac O O O Ac Ac", "tags": "01010100010011000111100111110000001010000111001100110011100000001111001121211112211112222111111121111222212212222111221122211112121121122122112111111111111111111111", "positions_angstrom": [[1.491, 1.993, 8.796], [2.277, 4.19, 10.237], [9.067, 2.102, 5.291], [5.632, 8.024, 11.466], [9.126, 8.83, 7.448], [4.705, 5.376, 14.25], [10.117, 4.784, 8.172], [3.852, 3.66, 6.459], [1.049, 8.034, 7.515], [4.598, 7.586, 12.698], [8.272, 7.332, 5.448], [5.706, 0.946, 8.017], [7.297, 2.158, 9.739], [0.25, 10.182, 8.854], [5.2, 6.271, 7.074], [8.322, 10.027, 5.253], [3.523, 3.583, 8.02], [0.672, 0.946, 9.749], [2.155, 4.351, 11.835], [2.826, 5.696, 12.414], [0.473, 7.717, 12.478], [2.605, 4.09, 5.547], [10.39, 8.672, 8.451], [1.395, 0.474, 11.071], [10.106, 7.769, 9.78], [8.456, 2.133, 10.861], [7.721, 9.901, 11.281], [9.786, 4.701, 11.284], [1.323, 4.971, 5.922], [8.034, 4.657, 5.644], [4.728, 7.453, 6.068], [4.507, 6.543, 8.521], [7.152, 0.854, 8.769], [3.943, 8.838, 6.364], [2.443, 7.712, 10.078], [4.949, 4.838, 6.37], [10.106, 4.667, 9.74], [9.481, 3.463, 7.468], [6.614, 1.457, 5.572], [8.233, 0.871, 7.55], [0.058, 4.29, 5.182], [7.444, 10.059, 9.703], [2.783, 3.059, 12.569], [3.734, 7.849, 9.177], [1.112, 4.947, 7.55], [1.286, 8.006, 5.902], [9.836, 1.782, 10.182], [3.768, 2.113, 10.271], [4.82, 10.1, 5.937], [6.773, 6.34, 7.335], [8.606, 3.588, 11.593], [8.88, 8.915, 11.705], [9.26, 3.594, 5.851], [5.319, 1.043, 6.427], [2.762, 2.94, 9.286], [6.382, 9.406, 12.05], [3.997, 2.133, 11.9], [9.29, 6.03, 7.533], [9.034, 8.709, 5.824], [0.013, 8.662, 5.174], [8.076, 6.075, 6.451], [2.578, 8.879, 5.514], [1.52, 6.485, 5.425], [8.101, 0.973, 5.927], [4.764, 8.615, 10.242], [3.732, 6.444, 13.553], [9.818, 7.634, 11.376], [2.805, 7.274, 14.54], [3.565, 8.89, 7.943], [4.25, 2.17, 6.031], [5.399, 2.82, 12.34], [8.043, 0.91, 11.906], [7.527, 5.844, 23.818], [4.414, 5.003, 18.428], [4.815, 6.081, 23.918], [1.478, 8.893, 19.418], [6.21, 3.783, 20.046], [8.117, 1.154, 18.294], [0.561, 4.421, 12.214], [4.932, 2.179, 23.957], [8.839, 0.73, 23.96], [7.684, 1.273, 15.724], [3.183, 10.014, 18.751], [1.386, 1.534, 19.444], [8.517, 4.214, 18.234], [7.597, 7.772, 23.131], [2.033, 4.037, 22.348], [5.894, 7.794, 24.35], [0.613, 3.962, 23.937], [11.08, 10.498, 18.298], [5.771, 9.131, 15.276], [4.241, 3.344, 19.704], [2.258, 7.668, 17.882], [6.291, 1.103, 17.271], [8.921, 1.796, 21.532], [2.361, 2.884, 18.224], [10.19, 9.552, 23.753], [8.53, 8.66, 16.845], [4.715, 10.668, 19.89], [10.175, 2.492, 16.358], [0.426, 4.012, 17.52], [8.656, 8.53, 24.524], [8.942, 6.654, 21.986], [9.805, 5.581, 23.511], [6.322, 2.428, 22.524], [8.316, 2.564, 19.784], [3.346, 2.588, 22.875], [5.526, 5.868, 22.103], [3.33, 1.68, 20.507], [2.961, 5.494, 23.354], [3.61, 0.47, 24.117], [9.114, 9.485, 22.042], [7.017, 4.35, 22.369], [7.707, 6.658, 19.387], [4.011, 9.996, 21.719], [2.857, 4.552, 20.538], [10.888, 7.241, 23.997], [4.805, 9.408, 23.587], [2.521, 5.934, 18.865], [8.321, 3.388, 16.105], [5.262, 4.129, 24.432], [6.123, 0.489, 24.077], [8.65, 3.768, 23.416], [8.479, 4.371, 20.882], [10.195, 7.926, 19.632], [9.523, 6.027, 20.19], [2.348, 7.347, 20.512], [10.017, 2.273, 23.294], [0.594, 5.362, 19.061], [0.838, 0.824, 23.904], [2.037, 5.086, 16.88], [6.718, 5.167, 18.47], [7.459, 0.588, 22.451], [7.105, 7.762, 15.831], [10.282, 2.669, 19.206], [3.508, 7.822, 23.813], [2.319, 0.692, 22.384], [5.867, 9.855, 18.262], [1.925, 7.299, 22.606], [6.43, 9.243, 22.184], [1.009, 2.336, 21.713], [0.624, 5.595, 21.872], [1.467, 9.268, 22.72], [6.707, 0.74, 20.489], [6.125, 0.926, 13.863], [6.792, 5.149, 12.848], [1.172, 9.293, 15.329], [7.542, 3.56, 14.366], [6.447, 3.37, 17.075], [8.124, 9.234, 19.46], [4.95, 1.818, 18.594], [1.366, 10.456, 20.683], [4.779, 1.363, 15.846], [9.893, 10.644, 16.243], [6.32, 6.249, 16.841], [9.14, 6.135, 11.646], [0.285, 6.994, 15.0], [8.047, 6.964, 14.345], [2.458, 9.158, 12.027], [6.613, 6.861, 11.147], [3.955, 0.661, 12.58], [9.778, 4.992, 16.099], [3.431, 9.264, 16.355], [4.123, 3.839, 16.179]]}, "run_times": ["melt and quench of 2 cells with the learned potential PET-MAD, 64 runs (164 atoms): 2,915 to 5,634 s each on 4 vCPUs (AMD EPYC, Intel Xeon).", "r²SCAN relaxation, 128 runs (164 atoms): 361 to 2,056 s each on 16 vCPUs (AMD EPYC, Intel Xeon).", "HSE06 single point, 4 runs (164 atoms): 862 to 1,192 s each on 16 vCPUs (AMD EPYC)."]}